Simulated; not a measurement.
{"material": "amorphous SiO₂/largely crystalline HfO₂ with an oxide layer of 75% Sr and 25% Ca", "family": "dipole layers between amorphous silica and largely crystalline hafnia", "design": {"dopant": "Sr", "codopant": "Ca", "share": 25}, "added_cations_1e14_per_cm2": {"Ca": 1.81, "Sr": 5.44}, "method": "Learned potentials made this structure. NEP89 quenched the two films, and PET-MAD relaxed them, and then, with every mass set to 25 u, melted the middle of the stack at 5000 K, held it at 3200 K for 4.5 ps, cooled it to 1400 K in 9 ps and then to 100 K, and relaxed it. r²SCAN at 500 eV (PAW, Γ point, dipole correction) then relaxed it for up to 12 steps, towards 0.12 eV/Å. Atoms tagged 0 stayed where the potentials put them, and those tagged 2 moved as one body. The undoped stacks' and crystalline oxides' values were calculated beforehand in the DFT code, with the same PAW files. A threshold shift is the vacuum step of a blank, which is the same stack with a layer of HfO₂, less this stack's.", "check_against_measurements": "This method missed its check: for six elements, differences between mean shifts were 0.32 V off, where 0.25 was allowed and predicting no change gives 0.44. That supports a large change's direction, and not its size. The other quantities are unchecked. No measured shift was compared for Ca. Measured with Sr alone, in other stacks: the most negative of five caps of unknown dose (Kirsch et al., Applied Physics Letters, 2008), whose shifts were 0.25 to 0.6 V in size (Sivasubramani et al., VLSI Symposium 2007).", "limits": "There is no silicon channel, gate metal or fixed charge, and the layer was put at the interface by hand. The potentials have no explicit long-range electrostatics. PET-MAD's energies favour large dipoles more than r²SCAN's do, so it probably exaggerates differences between layers. The slab's free faces can set its gap. The melt's height is fixed by an assumed volume for each oxide, which the added thickness mostly repeats.", "note": "This is one small glass. Its step scatters from glass to glass by 0.6 to 1.2 V, depending on the layer, so only the mean of many is a prediction. A state's shares are as the DFT code divides it among the atoms, and another division would give other shares.", "zero_of_the_shifts": "The blank only adds HfO₂ to HfO₂, which should shift nothing, yet its vacuum step lies 0.26 ± 0.05 V from that of the stack with no layer, for an unknown cause. So the zero of these shifts is unsure by about that much, and those from the blank were mostly more negative than the measured ones.", "threshold_shift_of_all_cells_V": {"mean": -1.085, "standard_error": 0.088, "cells": 127, "mean_from_the_stack_with_no_layer": -0.816}, "r2SCAN": {"vacuum_step_hafnia_less_silica_eV": 0.781, "slab_gap_eV": 3.641, "highest_filled_state_shares": {"Si": 0.0, "O": 0.95, "Hf": 0.05, "Ca": 0.0, "Sr": 0.0}, "lowest_empty_state_shares": {"Si": 0.23, "O": 0.67, "Hf": 0.03, "Ca": 0.02, "Sr": 0.06}, "threshold_shift_V": -1.178, "largest_force_left_eV_per_angstrom": 0.297, "dopants": {"Ca": {"effective_coordination_number": 4.76, "oxygen_bond_angstrom": 2.39, "share_of_its_oxygens_on_Si": 0.4, "share_of_its_oxygens_on_Hf": 0.7}, "Sr": {"effective_coordination_number": 5.12, "oxygen_bond_angstrom": 2.524, "share_of_its_oxygens_on_Si": 0.68, "share_of_its_oxygens_on_Hf": 0.4}}, "Si_O_Si_bridges": 41, "oxygens_on_one_Si": 14, "O_O_bonds": 0}, "structure_from_the_learned_potentials": {"cell_angstrom": [10.5, 10.5, 30.0], "elements": "Si O O Si Si Si Si O O Si Si O Si O O O O O O Si O O Si O O O O Si O Si O Si O O O O O O Si O O O Si O Si O Si Si O Si O Si Si O O Si O O O O O O O Si O Si O O O O O O O O O O Hf O O O O O O Hf Hf O Hf Hf Hf Hf O Hf O O Hf Hf Hf O O O O O O Hf Hf O O O O O O O Hf O O Hf O O O O O Hf O Hf O O O O O O O Hf O Hf O Hf Hf O O O Hf O Hf Hf O Ca O Sr O Sr Sr Sr Sr O O O O Sr Ca O", "tags": "1110011111001010100011011001101010001010101110000111001010011011011101011112112112111111121112112111212211211121221112212111221212211211211122111111111111111111", "positions_angstrom": [[9.586, 0.568, 14.045], [4.597, 4.836, 10.612], [4.137, 9.01, 12.686], [3.596, 3.694, 6.631], [5.059, 10.08, 8.451], [8.698, 4.067, 11.747], [2.007, 6.941, 15.12], [9.549, 0.661, 12.385], [8.203, 0.144, 14.697], [0.346, 8.589, 13.342], [6.963, 6.134, 8.218], [6.933, 4.547, 8.509], [0.237, 0.196, 11.344], [4.485, 0.013, 5.241], [8.148, 5.54, 11.916], [4.47, 0.942, 7.755], [10.014, 1.94, 14.806], [0.477, 1.61, 7.898], [4.698, 9.013, 7.303], [1.615, 8.083, 7.09], [0.592, 9.121, 11.774], [10.177, 5.837, 9.358], [4.222, 6.594, 6.584], [10.112, 3.788, 11.032], [7.552, 3.3, 10.883], [10.227, 4.294, 7.24], [6.672, 10.283, 8.618], [5.271, 7.952, 13.078], [6.397, 8.628, 13.94], [5.058, 1.201, 6.238], [4.936, 4.033, 14.6], [3.952, 9.093, 5.839], [10.202, 0.076, 9.807], [4.401, 7.62, 5.303], [2.312, 8.982, 5.881], [0.42, 6.954, 7.017], [2.485, 5.396, 14.73], [8.428, 6.353, 7.516], [4.298, 3.509, 9.768], [5.656, 6.439, 7.326], [1.722, 7.809, 13.725], [4.059, 3.789, 8.179], [1.794, 3.928, 14.364], [3.251, 2.56, 10.566], [7.049, 3.16, 9.363], [4.502, 2.638, 5.787], [7.608, 0.792, 7.719], [0.862, 3.185, 7.715], [8.03, 2.126, 8.59], [6.255, 8.419, 10.401], [1.555, 1.046, 11.697], [0.644, 4.76, 10.237], [9.959, 5.845, 7.756], [2.048, 3.235, 6.615], [7.317, 9.358, 11.081], [10.395, 0.1, 8.152], [6.954, 7.304, 9.373], [1.39, 3.783, 9.142], [3.802, 5.15, 5.983], [4.855, 9.178, 9.818], [9.503, 7.806, 13.408], [8.996, 0.065, 7.289], [0.217, 4.341, 14.354], [2.788, 2.113, 12.052], [0.916, 9.347, 7.891], [9.391, 3.45, 14.54], [5.61, 2.508, 9.633], [5.735, 7.367, 11.544], [6.688, 1.162, 6.402], [1.434, 5.727, 11.162], [2.917, 7.122, 7.499], [8.571, 3.262, 13.145], [3.593, 10.093, 20.809], [1.499, 3.43, 19.962], [1.065, 0.701, 20.46], [6.794, 0.263, 24.759], [4.41, 2.526, 15.833], [0.761, 4.465, 17.324], [8.724, 6.039, 23.119], [6.009, 1.112, 19.013], [2.392, 9.811, 18.157], [9.988, 3.999, 22.378], [5.154, 5.058, 17.357], [8.368, 4.139, 19.928], [0.413, 6.347, 17.907], [8.682, 6.506, 17.322], [0.518, 10.113, 18.808], [5.289, 6.562, 20.044], [0.25, 2.291, 21.367], [5.322, 5.839, 23.629], [9.164, 7.584, 20.983], [5.571, 2.444, 21.935], [4.698, 8.003, 18.797], [3.635, 9.43, 23.587], [7.052, 10.275, 20.029], [10.398, 5.966, 21.798], [7.661, 7.617, 22.413], [7.075, 5.988, 19.135], [4.717, 0.616, 15.636], [3.394, 7.508, 15.728], [6.707, 4.84, 24.603], [4.099, 2.416, 20.568], [0.427, 7.54, 22.883], [5.554, 9.882, 23.569], [2.916, 8.486, 19.665], [6.755, 8.331, 20.608], [7.468, 2.706, 22.67], [3.742, 7.382, 21.29], [6.034, 2.796, 17.002], [0.992, 8.635, 20.288], [2.046, 2.502, 22.504], [2.058, 6.827, 18.718], [2.799, 0.574, 22.332], [6.12, 7.91, 23.739], [2.322, 2.87, 15.476], [4.684, 5.851, 15.52], [4.159, 4.882, 19.857], [6.44, 0.295, 21.952], [4.68, 4.126, 22.606], [6.587, 6.293, 15.516], [3.568, 6.571, 24.131], [2.934, 4.07, 21.347], [10.047, 8.419, 18.106], [8.328, 7.763, 18.997], [8.603, 9.296, 23.03], [9.947, 0.831, 22.474], [3.481, 2.495, 17.747], [8.959, 2.426, 24.709], [8.309, 3.719, 18.105], [1.895, 5.665, 22.097], [4.515, 1.317, 23.156], [1.479, 2.849, 18.013], [9.911, 5.556, 19.79], [8.236, 0.955, 23.59], [9.173, 2.41, 20.187], [10.272, 9.36, 21.77], [8.361, 4.082, 23.804], [6.256, 6.118, 21.852], [7.236, 9.247, 18.153], [6.488, 3.518, 20.318], [2.518, 7.698, 22.887], [1.513, 9.629, 22.635], [5.101, 3.179, 18.847], [7.271, 5.07, 17.006], [0.326, 9.966, 14.285], [5.915, 4.932, 12.463], [9.034, 10.047, 20.004], [2.958, 10.13, 14.381], [0.207, 1.339, 17.741], [8.17, 1.574, 17.04], [9.074, 7.52, 11.056], [6.3, 0.328, 12.942], [3.252, 7.043, 11.162], [0.696, 7.03, 15.99], [3.918, 1.44, 12.958], [4.662, 6.507, 13.506], [8.33, 3.913, 15.612], [8.221, 8.139, 15.43], [4.754, 10.062, 17.684], [2.151, 3.381, 12.875]]}, "structure_after_r2SCAN": {"cell_angstrom": [10.5, 10.5, 30.0], "elements": "Si O O Si Si Si Si O O Si Si O Si O O O O O O Si O O Si O O O O Si O Si O Si O O O O O O Si O O O Si O Si O Si Si O Si O Si Si O O Si O O O O O O O Si O Si O O O O O O O O O O Hf O O O O O O Hf Hf O Hf Hf Hf Hf O Hf O O Hf Hf Hf O O O O O O Hf Hf O O O O O O O Hf O O Hf O O O O O Hf O Hf O O O O O O O Hf O Hf O Hf Hf O O O Hf O Hf Hf O Ca O Sr O Sr Sr Sr Sr O O O O Sr Ca O", "tags": "1110011111001010100011011001101010001010101110000111001010011011011101011112112112111111121112112111212211211121221112212111221212211211211122111111111111111111", "positions_angstrom": [[9.82, 0.096, 14.144], [4.502, 4.56, 10.732], [4.661, 8.772, 13.236], [3.596, 3.694, 6.631], [5.059, 10.08, 8.451], [8.752, 3.833, 11.824], [2.334, 6.541, 15.138], [9.668, 0.183, 12.49], [8.523, -0.398, 14.909], [0.697, 8.231, 13.34], [6.963, 6.134, 8.218], [6.933, 4.547, 8.509], [0.339, -0.112, 11.363], [4.485, 0.013, 5.241], [8.111, 5.21, 12.242], [4.47, 0.942, 7.755], [10.221, 1.504, 14.84], [0.477, 1.61, 7.898], [4.698, 9.013, 7.303], [1.615, 8.083, 7.09], [0.796, 8.823, 11.774], [10.157, 5.826, 9.363], [4.222, 6.594, 6.584], [10.08, 3.717, 10.945], [7.551, 3.19, 10.91], [10.227, 4.294, 7.24], [6.672, 10.283, 8.618], [5.727, 7.59, 13.105], [7.167, 7.992, 13.615], [5.058, 1.201, 6.238], [5.348, 3.608, 14.566], [3.952, 9.093, 5.839], [10.273, -0.019, 9.835], [4.401, 7.62, 5.303], [2.312, 8.982, 5.881], [0.42, 6.954, 7.017], [2.808, 5.027, 14.582], [8.428, 6.353, 7.516], [4.26, 3.344, 9.723], [5.656, 6.439, 7.326], [2.096, 7.51, 13.775], [4.059, 3.789, 8.179], [2.133, 3.534, 14.259], [3.212, 2.259, 10.31], [7.06, 3.154, 9.369], [4.502, 2.638, 5.787], [7.608, 0.792, 7.719], [0.862, 3.185, 7.715], [8.03, 2.126, 8.59], [6.208, 8.419, 10.363], [1.628, 0.785, 11.727], [0.604, 4.742, 10.224], [9.959, 5.845, 7.756], [2.048, 3.235, 6.615], [7.26, 9.338, 11.086], [10.395, 0.1, 8.152], [6.944, 7.324, 9.336], [1.39, 3.783, 9.142], [3.802, 5.15, 5.983], [4.824, 9.201, 9.816], [9.944, 7.34, 13.526], [8.996, 0.065, 7.289], [0.538, 3.854, 14.394], [2.929, 1.823, 11.844], [0.916, 9.347, 7.891], [9.66, 3.023, 14.523], [5.636, 2.46, 9.57], [5.743, 7.284, 11.447], [6.688, 1.162, 6.402], [1.38, 5.642, 11.221], [2.917, 7.122, 7.499], [8.891, 2.845, 13.088], [3.945, 9.322, 20.924], [1.839, 2.782, 20.13], [1.438, 0.044, 20.485], [7.146, -0.48, 24.85], [4.8, 2.29, 16.0], [1.16, 3.735, 17.373], [9.076, 5.297, 23.21], [6.193, 0.239, 18.986], [2.735, 9.109, 18.242], [10.34, 3.256, 22.468], [5.157, 4.274, 17.128], [8.718, 3.432, 19.902], [0.741, 5.618, 17.908], [9.031, 5.766, 17.419], [0.853, 9.41, 18.877], [5.613, 5.839, 20.168], [0.588, 1.567, 21.482], [5.674, 5.097, 23.719], [9.506, 6.851, 21.077], [5.932, 1.704, 22.07], [5.026, 7.26, 18.865], [3.987, 8.688, 23.678], [7.308, 9.476, 20.067], [10.745, 5.226, 21.877], [8.013, 6.875, 22.503], [7.307, 5.174, 19.134], [5.09, 0.388, 15.582], [3.703, 7.045, 15.828], [7.059, 4.098, 24.693], [4.417, 1.601, 20.731], [0.779, 6.798, 22.974], [5.906, 9.139, 23.659], [3.252, 7.78, 19.723], [7.079, 7.54, 20.672], [7.82, 1.963, 22.76], [4.064, 6.623, 21.357], [6.489, 2.274, 17.236], [1.325, 7.962, 20.356], [2.398, 1.76, 22.594], [2.346, 6.138, 18.771], [3.151, -0.168, 22.422], [6.472, 7.167, 23.83], [2.796, 2.41, 15.217], [4.996, 5.453, 15.529], [4.57, 4.081, 19.963], [6.792, -0.448, 22.042], [5.032, 3.384, 22.696], [6.825, 5.973, 15.895], [3.92, 5.828, 24.221], [3.287, 3.341, 21.488], [10.363, 7.715, 18.193], [8.675, 6.994, 19.059], [8.955, 8.554, 23.121], [10.299, 0.088, 22.565], [3.716, 1.881, 17.812], [9.311, 1.684, 24.799], [8.778, 3.121, 18.062], [2.247, 4.923, 22.187], [4.867, 0.574, 23.246], [1.758, 2.154, 18.23], [10.234, 4.866, 19.846], [8.588, 0.212, 23.68], [9.645, 1.764, 20.142], [10.616, 8.612, 21.874], [8.713, 3.339, 23.894], [6.621, 5.35, 21.932], [7.569, 8.467, 18.204], [6.895, 2.592, 20.341], [2.87, 6.956, 22.977], [1.865, 8.887, 22.726], [5.372, 2.291, 19.042], [7.467, 4.37, 17.07], [0.638, 9.592, 14.307], [5.924, 4.305, 12.489], [9.303, 9.345, 20.098], [3.156, 10.23, 14.311], [0.558, 0.614, 17.767], [8.555, 0.904, 17.198], [8.757, 7.356, 11.537], [6.545, -0.013, 13.188], [3.367, 6.596, 11.572], [1.027, 6.456, 16.021], [4.151, 1.126, 12.587], [5.113, 6.14, 13.517], [8.55, 3.527, 15.532], [8.676, 7.494, 15.569], [5.088, 9.226, 17.526], [2.407, 3.121, 12.705]]}, "run_times": ["melt and quench of 2 cells with the learned potential PET-MAD, 64 runs (160 atoms): 2,532 to 5,174 s each on 4 vCPUs (AMD EPYC, Intel Xeon).", "r²SCAN relaxation, 127 runs (160 atoms): 103 to 1,049 s each on 16 vCPUs (AMD EPYC, Intel Xeon).", "HSE06 single point, 4 runs (160 atoms): 415 to 643 s each on 16 vCPUs (AMD EPYC)."]}